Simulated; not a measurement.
{"formula": "Ba3Zr2TiO9", "space_group": "P-3m1", "property": "Seebeck coefficient against doping and temperature", "of": {"carriers": "electrons"}, "method": {"name": "Boltzmann equation at a constant relaxation time, on HSE06's bands with spin–orbit coupling, as our own script fitted them to its levels and r²SCAN's", "program": "The DFT code and BoltzTraP2 26.3.1", "known_error": "In our only tests with gaps over 1 eV in r²SCAN, on three oxides and TiCoSb, whose gaps reach 2.2 eV, it fell short of all 14 measured coefficients, typically by a third."}, "notes": ["BoltzTraP2 interpolated the bands from 216 k-points that symmetry leaves distinct, and misses further points near the edges by about 2 meV.", "Each mass is that of one parabolic band with as many electrons and the same conductivity or Seebeck coefficient.", "The values without an axis are for grains of all orientations side by side.", "While one sign of carrier conducts, the coefficient depends on how the relaxation time changes with energy, and not on its length. The second set of values has scattering in proportion to the density of states, which in doped crystals missed measurements by more, nearly always falling short, and sometimes had the wrong sign.", "Doping only moves the Fermi level in the static crystal's bands, which is crude at 10²¹ per cm³. Phonon drag and polarons are left out, and whether the crystal can be so doped or so heated isn't calculated.", "The remaining notes are on the crystal's structure and ground state.", "In a wide-gap oxide of Ti, V, Nb, Ta, Mo or W, the gap in r²SCAN is typically 0 to 15% below the measured edge of absorption, by our tests."], "caution": "Some of these results are doubtful; see the notes after them.", "structure": {"cell": {"a": 5.841, "c": 7.16}, "sites": [["Ba", "1a", 0, 0, 0], ["Ba", "2d", "1/3", "2/3", 0.3361], ["Zr", "2d", "1/3", "2/3", 0.8273], ["Ti", "1b", 0, 0, 0.5], ["O", "3e", 0.5, 0, 0], ["O", "6i", 0.1612, 0.8388, 0.6597]], "relaxed_in": "r²SCAN", "starting_structure": "a calculated one from the Alexandria database"}, "values": {"net_doping_per_cm3": [1e+18, 1e+19, 1e+20, 1e+21], "seebeck_coefficient_microvolt_per_K": {"300 K": [-581, -385, -201, -74], "600 K": [-688, -490, -296, -128], "900 K": [-743, -544, -348, -163]}, "seebeck_coefficient_with_scattering_by_density_of_states_microvolt_per_K": {"300 K": [-501, -307, -137, -35], "600 K": [-613, -415, -226, -81], "900 K": [-676, -478, -284, -116]}, "seebeck_coefficient_by_axis_microvolt_per_K": {"a": {"300 K": [-582, -386, -202, -74], "600 K": [-689, -491, -298, -129], "900 K": [-745, -546, -350, -165]}, "c": {"300 K": [-579, -383, -199, -73], "600 K": [-686, -488, -294, -126], "900 K": [-739, -541, -344, -158]}}, "conductivity_over_relaxation_time_1e18_per_ohm_m_s": {"300 K": [0.038, 0.38, 3.8, 36], "600 K": [0.036, 0.36, 3.6, 34], "900 K": [0.034, 0.34, 3.4, 32]}, "conductivity_over_relaxation_time_by_axis_1e18_per_ohm_m_s": {"a": {"300 K": [0.038, 0.38, 3.8, 36], "600 K": [0.037, 0.37, 3.7, 35], "900 K": [0.035, 0.35, 3.5, 33]}, "c": {"300 K": [0.037, 0.37, 3.7, 34], "600 K": [0.035, 0.35, 3.5, 33], "900 K": [0.033, 0.33, 3.3, 31]}}, "fermi_level_above_the_conduction_band_bottom_eV": {"300 K": [-0.1, -0.04, 0.03, 0.17], "600 K": [-0.27, -0.15, -0.02, 0.15], "900 K": [-0.46, -0.28, -0.1, 0.12]}, "conductivity_mass_in_electron_masses": {"300 K": [0.74, 0.74, 0.75, 0.79], "600 K": [0.77, 0.77, 0.78, 0.82], "900 K": [0.82, 0.82, 0.83, 0.87]}, "seebeck_mass_in_electron_masses": {"300 K": [2.0, 2.0, 2.1, 2.5], "600 K": [2.3, 2.3, 2.3, 2.5], "900 K": [2.3, 2.3, 2.3, 2.3]}, "highest_power_factor_over_relaxation_time_1e10_W_per_m_K2_s": {"300 K": 19, "600 K": 56, "900 K": 86}, "doping_at_that_power_factor_per_cm3": {"300 K": 9e+20, "600 K": 9e+20, "900 K": 1e+21}, "seebeck_coefficient_at_that_power_factor_microvolt_per_K": {"300 K": -79, "600 K": -133, "900 K": -163}, "with_a_coefficient_of_at_least_100_microvolt_per_K": {"highest_power_factor_over_relaxation_time_1e10_W_per_m_K2_s": {"300 K": 19}, "doping_at_that_power_factor_per_cm3": {"300 K": 5e+20}, "seebeck_coefficient_at_that_power_factor_microvolt_per_K": {"300 K": -102}}, "gap_of_these_bands_eV": 4.03}, "ground_state": {"method": "r²SCAN", "program": "dft", "energy_above_hull_meV_per_atom": 3, "magnetic_order": "none"}, "notes_on_the_results": {"notes": ["The bands are r²SCAN's, corrected by a fit to HSE06's own levels at 36 k-points. Near the edges the fit misses a point that is left out of it by about 2 meV, on average.", "The bands have a gap of 4.03 eV, against a gap of 2.98 eV in r²SCAN with spin–orbit coupling.", "Within 0.3 eV of their bottom, the conduction bands have minima at Γ (one valley, shared by 2 bands) and at Γ (one valley, 0.05 eV higher).", "The highest power factor is sought among the dopings of 10¹⁷ to 10²¹ per cm³ that give the coefficient the carriers' own sign, and leave the Fermi level within 0.5 eV of the gap. At 900 K it is still rising at one of those limits. At 300 K its coefficient is under 100 μV/K in size, so the carriers' own conduction of heat would leave a poor thermoelectric."]}, "run_times": {"this_property": ["r²SCAN+SOC single point with band energies, 6 runs (15 atoms, 4×4×4 k-mesh): from 10 s (bands at 6 k-points) to 33 s (bands at 91 k-points) on 16 vCPUs (AMD EPYC), summing to 2.0 min.", "Gaussian-process model of a hybrid's correction to the bands, 3 runs: 2 s each on 4 vCPUs (AMD EPYC), summing to 6 s.", "HSE06+SOC single point with band energies, 2 runs (15 atoms, 18 k-points, light settings): 94 s (bands at 12 k-points) and 2.8 min (bands at 18 k-points) on 16 vCPUs (AMD EPYC).", "BoltzTraP2, band interpolation and Boltzmann transport (15 atoms, 15 bands, 216 irreducible k-points): 9 s on 4 vCPUs (AMD EPYC).", "BoltzTraP2, band interpolation and search for valleys (15 atoms, 15 bands, 216 irreducible k-points): 4 s on 4 vCPUs (AMD EPYC).", "Together these used 1.7 vCPU-hours."]}}